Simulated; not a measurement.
{"formula": "MgZn3Se4", "space_group": "P-43m", "property": "point defect", "of": {"defect": "interstitial Zn"}, "method": {"name": "HSE06 supercell at one k-point, with the atoms relaxed from where r²SCAN left them after a search in PBEsol, and corrected for its size, with r²SCAN's changes of energy in a larger supercell of 96 atoms", "program": "VASP 6.6.1, with our DFT code for the band gap and the permittivities, and pydefect 0.10.1 for the correction", "known_error": "This sort of defect wasn't checked systematically, but donors' levels deeper than 0.1 eV were 0.3 eV from measured ones on average, and anion vacancies' 0.5 eV; those tests had no larger supercell and no relaxation in the hybrid."}, "notes": ["Each charge's spin was chosen in PBEsol, at a k-point that splits degenerate levels, so a higher one may be the true one. Only its likeliest places were calculated, so a lower one may have been missed. Only the nearest neighbours are listed, so longer bonds may be left out.", "The remaining notes are on the crystal's structure and ground state.", "The gap in r²SCAN is typically 20 to 30% too narrow, by our tests."], "caution": "Some of these results are doubtful; see the notes after them.", "structure": {"cell": {"a": 5.738}, "sites": [["Mg", "1a", 0, 0, 0], ["Zn", "3c", 0, 0.5, 0.5], ["Se", "4e", 0.2562, 0.2562, 0.2562]], "relaxed_in": "r²SCAN", "starting_structure": "an ordered model of a disordered alloy, made by putting other elements into a structure from the Materials Project or the Crystallography Open Database and relaxing it with the learned potential PET-OMat"}, "values": {"host_band_gap_eV": 2.63, "stable_charges": [2, 0], "further_charges_may_be_stable": true, "transition_levels": [{"charges": "+2/0", "above_valence_band_eV": 2.22, "below_conduction_band_eV": 0.42}]}, "ground_state": {"method": "r²SCAN", "program": "our DFT code", "energy_above_hull_meV_per_atom": 14, "magnetic_order": "none"}, "notes_on_the_results": {"notes": ["Charges from +2 to −4 were calculated, in a supercell of 48 atoms whose images lie 9.9 Å apart. There, at one mean-value k-point, away from Γ, VASP relaxed 30 defect structures with PBEsol, and then, with r²SCAN, the best at each charge that the defect held. A relaxation stops, often at its first step in the second functional, once it is predicted to gain under 4 meV more in the first or 8 meV in the second, and that gain is counted. One that runs out of steps may have up to 50 meV left. The size correction (after Kumagai and Oba) uses a static permittivity of 8.8.", "VASP then relaxed the perfect cell and seven of the defect's structures in HSE06, on the same lattice. The perfect cell's atoms moved by up to 0.01 Å, which gained 0.00 eV, and the defect's structures were given the same moves beforehand. The valence-band top is the perfect cell's highest level, moved by r²SCAN's step from its k-point to the true top, and the gap of 2.6 eV is HSE06's by our DFT code.", "With r²SCAN, VASP also relaxed the states that are stable or nearly so in a larger supercell, of 96 atoms whose images lie 14.1 Å apart, and corrected them likewise. That changed their energies by −0.02 eV at +2, −0.06 eV at +1 and −0.12 eV at 0. HSE06 wasn't run in that cell, and its energies at those charges are given the same changes.", "As the Fermi level rises through the gap, the defect's charge goes from +2 to 0. (+2/0) lies 2.22 eV above the valence-band top and 0.42 eV below the conduction-band bottom. It takes more than one electron at once, but there the charge +1 lies 0.09 eV higher, so near that a negative U isn't shown. No negative state was found to be stable in the gap.", "Counting from the valence-band top, the study from r²SCAN's energies, in the same gap, has (+2/0) at 2.07 eV.", "At a charge of +2, it has 4 Se at 2.47 Å and 3 Zn at 3.01 Å. At a charge of 0, it has 3 Zn at 2.56 Å, 1 Mg at 2.60 Å and 4 Se at 2.83 to 3.09 Å.", "The defect's own relaxation in HSE06 gained 0.01 eV at +2, 0.01 eV at +1, 0.01 eV at 0, 0.02 eV at −1, 0.03 eV at −2, 0.02 eV at −3 and 0.05 eV at −4.", "The following capture's numbers are only for information, and aren't settled, since one of its two states isn't counted as stable. At a charge of 0 the defect can capture a hole from the valence-band top, which frees 2.12 eV. The atoms then rearrange, by 20.7 amu^½ Å in mass-weighted distance, and give 0.38 eV to phonons, so the emission peaks at 1.74 eV. Of that relaxation, 0.09 eV is the correction for the cell's size, mostly for the ions' polarisation beyond it. The motion and its forces are only those within the cell. An atom moves by 1.5 Å or more, so that distance is too long if a like site lies nearer. By the forces that set off that motion, the phonons' mean energy is 26 meV, and so the Huang–Rhys factor is 15. That makes the band 0.23 eV wide at half its height in the cold, and 0.34 eV at 300 K. The two states' parabolas cross 2.0 eV up, which is the classical barrier to capture without light. Any error in HSE06's gap passes into these energies. This capture is at the level (+1/0), 2.12 eV above the valence-band top and 0.51 eV below the conduction-band bottom. That isn't among the levels above, since the state at a charge of +1 misses being stable by 0.09 eV where it comes nearest. In that state, with one unpaired electron and 37% of the atoms' spin on one Zn, it has 4 Se at 2.59 Å, 4 Zn at 2.94 to 2.98 Å and 2 Mg at 2.97 Å.", "At a charge of −4 at least one starting structure didn't settle, or rearranged the whole cell, and is left out.", "HSE06 often makes so wide a gap too narrow, by a few tenths of an eV or, in the widest, by over 2 eV, so levels may lie further from one edge or both than is given, and one just inside the true gap may be missed.", "Another form of this crystal is 2 meV per atom lower, so this one may be unstable to a distortion that this supercell can't hold."]}, "run_times": {"this_property": ["Our DFT code, r²SCAN single point (8 atoms, 54 k-points): 3 s on 4 vCPUs (AMD EPYC 9R45).", "Our DFT code, HSE06 single point (8 atoms, 54 k-points): 18 s on 16 vCPUs (AMD EPYC).", "Our DFT code, r²SCAN single point with band energies (8 atoms, 5×5×5 k-mesh, bands at 4 k-points): 8 s on 4 vCPUs (AMD EPYC).", "Our DFT code, r²SCAN DFPT Γ-point phonons, permittivity and Born charges with their ground state (8 atoms, 5×5×5 k-mesh, further k-points of its own for the field's response): 76 s on 4 vCPUs (Intel Xeon 6975P-C).", "pydefect, finite-size charge corrections, 41 runs: 2 to 4 s each on 4 vCPUs, summing to 99 s.", "Its runs, timed or not, include those on the perfect crystal, and the semilocal search for the defect's structures."]}}